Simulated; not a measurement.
{"material": "amorphous Ta₃₁Ti₂₇Zr₂₇Y₁₅ oxide", "nominal_atomic_percent": {"O": 67.53, "Ta": 10.06, "Ti": 8.77, "Y": 4.87, "Zr": 8.77}, "how_its_cells_were_made": "The learned potential PET-MAD-S 1.6 cooled 6 melts of about 100 atoms (starting temperature 4000 to 4500 K) at 88 to 99 K/ps, with its pressure corrected to DFT's, to 45% of their starting temperature, and then to 300 K in a few ps. VASP, in r²SCAN+rVV10 without spin, then relaxed each glass's atoms and volume at 0 K. Springs kept the hot anions from pairing. So fast a quench leaves more disorder than a real glass has, and the composition may really crystallise or unmix.", "cells": 6, "density": {"method": "The volume that VASP's r²SCAN+rVV10 gave after the learned potential's quench.", "known_error": "It was 4% from the measured density (root mean square) in 45 oxide glasses and dense films.", "g_per_cm3": 6.0}, "thermal_conductivity": {"method": "Calculated by the harmonic theory of Allen and Feldman, in r²SCAN+rVV10 without spin, by our plane-wave PAW DFT code. That relaxed each cell's atoms again at its volume, to 0.003 eV/Å, and found its force constants by perturbation theory, at 500 eV and Γ. They were interpolated to 4×4×4 wavevectors, with the long-ranged forces of the Born charges. A mode's diffusivity sums its couplings to the others by the heat flux, and we gave that sum's delta function a Gaussian's standard deviation of 1.1 to 1.2 meV, which is four spacings of the lower half of the modes. The modes have Bose–Einstein statistics, and the structure is frozen at every temperature. Anharmonicity, the long free paths of sound waves, any electrons' heat and a film's interfaces are left out.", "known_error": "It usually reads low, and it failed its check on films. For about 55 bulk oxide glasses at room temperature, it gave a median 0.8 of the measured value, and 0.65 to 1.1 for eight in ten. About a quarter of those were measured as diffusivities, which we multiplied by our own heat capacities. For 19 oxide and nitride films the median was 0.8 too, but that range was 0.5 to 1.6, and it predicted the changes between one laboratory's films no better than assuming none. In–Zn and In–Ga–Zn oxides read 0.45 to 0.75, and no oxide of Hf or Zr could be checked. Other temperatures are nearly unchecked, and the cold values can be much lower still, as Si₃N₄'s was at 100 K.", "numerical_tests": "In tests on three to fourteen oxide cells each, other k-points, a higher cutoff or HSE06 moved the value at 300 K by under 2%. Twice the atoms moved Al₂O₃'s by 2%, and SiO₂'s by −1 ± 8%. VASP's force constants, with our own sum, agreed within 3% in two cells.", "cautions": ["Some of these results are doubtful; see the notes after them."], "at_300_k_w_per_m_k": 0.878, "its_standard_error_over_the_cells": 0.009, "by_cell_at_300_k_w_per_m_k": {"1": 0.863, "2": 0.885, "3": 0.889, "4": 0.86, "5": 0.858, "6": 0.91}, "thermal_diffusivity_at_300_k_mm2_per_s": 0.359, "by_temperature_w_per_m_k": {"100 K": 0.413, "150 K": 0.588, "200 K": 0.717, "250 K": 0.81, "300 K": 0.878, "400 K": 0.963, "500 K": 1.01, "600 K": 1.04}, "notes_on_the_results": {"cautions": ["In cell 4, some interpolated modes away from Γ are imaginary, and are left out."]}}, "minimum_thermal_conductivity": {"method": "Cahill and Pohl's formula, for comparison, with the speeds of sound from Voigt's averages of VASP's r²SCAN+rVV10 elastic constants. For those a learned potential proposed how the ions follow a strain.", "known_error": "For about 75 oxides and nitrides, the value at 300 K was a median 1.0 times the measured one, and 0.7 to 1.6 for eight in ten. Such cells' Young's moduli average about a fifth under the measured ones, so the speeds are probably a tenth low.", "longitudinal_and_transverse_speeds_km_per_s": [5.1, 2.73], "at_300_k_w_per_m_k": 0.97, "at_high_temperature_w_per_m_k": 1.1}, "thermodynamics": {"method": "Our harmonic sums over the same r²SCAN+rVV10 modes of our DFT code, at constant volume.", "known_error": "They weren't checked against measurements. They leave out anharmonicity, expansion, the glass transition and the configurational entropy.", "heat_capacity_j_per_g_k": {"100 K": 0.162, "150 K": 0.25, "200 K": 0.318, "250 K": 0.37, "300 K": 0.407, "400 K": 0.456, "500 K": 0.484, "600 K": 0.501}, "vibrational_entropy_at_300_k_j_per_k_and_mole_of_atoms": 19.1, "zero_point_energy_mev_per_atom": 70.5}, "vibrations": {"method": "Our sums over the same harmonic r²SCAN+rVV10 modes and Allen–Feldman diffusivities of our DFT code, with the cells pooled. A participation ratio is 1 where all atoms share a mode's energy equally.", "known_error": "They weren't checked against measurements. In four cells of various glasses, VASP's wavenumbers agreed within about 5 cm⁻¹ (root mean square). So small a cell describes the lowest band poorly, and overstates a localised mode's participation ratio.", "columns": ["per cent of the modes", "their mean diffusivity in mm²/s", "per cent of the conductivity at 300 K", "their mean participation ratio at Γ", "per cent of the infrared intensity at Γ, by the Born charges of every cell"], "by_wavenumber_per_cm": {"0 to 50": [1.6, 0.874, 5.1, 0.2, 0.2], "50 to 100": [6.5, 0.514, 12.4, 0.23, 0.7], "100 to 150": [8.5, 0.41, 12.6, 0.29, 1.8], "150 to 200": [8.8, 0.383, 11.8, 0.38, 3.6], "200 to 250": [8.7, 0.363, 10.7, 0.42, 6.1], "250 to 300": [8.7, 0.335, 9.4, 0.42, 9.7], "300 to 350": [7.8, 0.317, 7.5, 0.41, 10.4], "350 to 400": [7.7, 0.312, 6.9, 0.39, 10.2], "400 to 450": [7.3, 0.3, 5.8, 0.36, 10.3], "450 to 500": [6.2, 0.274, 4.2, 0.33, 9.1], "500 to 550": [5.3, 0.264, 3.2, 0.28, 8.6], "550 to 600": [4.9, 0.283, 2.9, 0.27, 8.0], "600 to 650": [4.3, 0.281, 2.3, 0.26, 7.3], "650 to 700": [3.5, 0.314, 1.8, 0.26, 5.1], "700 to 750": [2.5, 0.344, 1.3, 0.26, 3.0], "750 to 800": [2.6, 0.325, 1.1, 0.23, 2.1], "800 to 850": [2.5, 0.234, 0.7, 0.17, 1.7], "850 to 900": [1.7, 0.137, 0.2, 0.1, 1.1], "900 to 950": [0.9, 0.094, 0.1, 0.06, 0.9], "950 to 1000": [0.2, 0.031, 0.0, 0.03, 0.2]}}, "dielectric_response": {"method": "Perturbation theory in r²SCAN+rVV10 by our DFT code, on a shifted 2×2×2 mesh, with the ions' part from the harmonic modes at Γ. One soft mode can dominate that part in a cell, so these are medians over every cell.", "known_error": "These weren't themselves checked against measurements. In 356 oxide cells both constants were a median 2% above those of a method in VASP, whose static constant erred by about 25% against measured oxides. That one was 1.6 to 1.8 times too high for five of nine films with much La or Zr, and only 0.4 to 0.6 of the four highest measured constants, those of Nb₂O₅, SrTa₂O₆, LaLuO₃ and a bismuth borate.", "electronic_dielectric_constant": 4.68, "static_dielectric_constant": 22.3, "mean_born_charges_e": {"O": -2.51, "Ta": 5.89, "Ti": 4.99, "Y": 4.13, "Zr": 5.33}}, "run_times": ["r²SCAN+rVV10 relaxation, perturbation theory with a field and Allen–Feldman sums in our DFT code, 6 runs (98 to 104 atoms): 519 to 688 s each on 16 vCPUs (AMD EPYC)."]}